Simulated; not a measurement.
{"material": "amorphous SiO₂/largely crystalline HfO₂ with an oxide layer of 75% La and 25% Zr", "family": "dipole layers between amorphous silica and largely crystalline hafnia", "design": {"dopant": "La", "codopant": "Zr", "share": 25}, "added_cations_1e14_per_cm2": {"La": 5.44, "Zr": 1.81}, "method": "Learned potentials made this structure. NEP89 quenched the two films, and PET-MAD relaxed them, and then, with every mass set to 25 u, melted the middle of the stack at 5000 K, held it at 3200 K for 4.5 ps, cooled it to 1400 K in 9 ps and then to 100 K, and relaxed it. r²SCAN at 500 eV (PAW, Γ point, dipole correction) then relaxed it for up to 12 steps, towards 0.12 eV/Å. Atoms tagged 0 stayed where the potentials put them, and those tagged 2 moved as one body. The undoped stacks' and crystalline oxides' values were calculated beforehand in the DFT code, with the same PAW files. A threshold shift is the vacuum step of a blank, which is the same stack with a layer of HfO₂, less this stack's.", "check_against_measurements": "This method missed its check: for six elements, differences between mean shifts were 0.32 V off, where 0.25 was allowed and predicting no change gives 0.44. That supports a large change's direction, and not its size. The other quantities are unchecked. No measured shift was compared for Zr.", "limits": "There is no silicon channel, gate metal or fixed charge, and the layer was put at the interface by hand. The potentials have no explicit long-range electrostatics. PET-MAD's energies favour large dipoles more than r²SCAN's do, so it probably exaggerates differences between layers. The slab's free faces can set its gap. The melt's height is fixed by an assumed volume for each oxide, which the added thickness mostly repeats.", "note": "This is one small glass. Its step scatters from glass to glass by 0.6 to 1.2 V, depending on the layer, so only the mean of many is a prediction. A state's shares are as the DFT code divides it among the atoms, and another division would give other shares.", "zero_of_the_shifts": "The blank only adds HfO₂ to HfO₂, which should shift nothing, yet its vacuum step lies 0.26 ± 0.05 V from that of the stack with no layer, for an unknown cause. So the zero of these shifts is unsure by about that much, and those from the blank were mostly more negative than the measured ones.", "threshold_shift_of_all_cells_V": {"mean": -0.582, "standard_error": 0.071, "cells": 128, "mean_from_the_stack_with_no_layer": -0.317}, "r2SCAN": {"vacuum_step_hafnia_less_silica_eV": -0.744, "slab_gap_eV": 4.409, "highest_filled_state_shares": {"O": 0.95, "Si": 0.01, "Hf": 0.02, "La": 0.02, "Zr": 0.0}, "lowest_empty_state_shares": {"O": 0.4, "Si": 0.0, "Hf": 0.59, "La": 0.01, "Zr": 0.0}, "threshold_shift_V": -0.311, "largest_force_left_eV_per_angstrom": 0.079, "dopants": {"La": {"effective_coordination_number": 6.1, "oxygen_bond_angstrom": 2.461, "share_of_its_oxygens_on_Si": 0.29, "share_of_its_oxygens_on_Hf": 0.79}, "Zr": {"effective_coordination_number": 4.99, "oxygen_bond_angstrom": 2.069, "share_of_its_oxygens_on_Si": 0.22, "share_of_its_oxygens_on_Hf": 0.67}}, "Si_O_Si_bridges": 45, "oxygens_on_one_Si": 7, "O_O_bonds": 0}, "structure_from_the_learned_potentials": {"cell_angstrom": [10.5, 10.5, 29.0], "elements": "O Si O O O Si Si Si Si O O Si O O Si O O Si O O O Si O O O O O Si Si Si O O O O O Si O Si O Si O O O Si Si O O O Si Si O O Si O Si O O O O O O Si O O Si O O O O O O Si Hf O O Hf O Hf O Hf O O Hf O Hf O O O O O Hf Hf Hf O O Hf O O O Hf O Hf O Hf O O O O Hf Hf Hf Hf O Hf O O O Hf O O O O O Hf O Hf O O O O Hf O O O O Hf O O O O O Hf O O La O O O O Zr O La La La O O O O La O O Zr O La O", "tags": "000101101000011110101101111000110100010111000001100111101000011001010111222211211122221111112221221122221111221112222112212122111112211121222211111111111111111111111", "positions_angstrom": [[9.705, 2.914, 5.2], [5.353, 4.503, 6.611], [2.316, 9.972, 5.725], [8.551, 3.75, 11.989], [0.91, 6.389, 7.541], [9.248, 7.808, 12.13], [3.064, 1.246, 10.79], [0.956, 6.766, 5.942], [1.688, 7.341, 11.436], [6.154, 0.969, 7.806], [7.594, 1.298, 5.638], [10.492, 2.656, 8.35], [0.578, 3.699, 7.255], [7.437, 8.904, 9.532], [6.927, 3.746, 12.054], [1.514, 7.416, 9.829], [2.167, 10.472, 10.217], [9.18, 1.547, 5.977], [5.314, 10.063, 9.972], [6.654, 5.392, 6.232], [2.25, 2.58, 11.112], [3.03, 9.625, 12.993], [1.204, 1.643, 8.728], [9.227, 9.445, 12.2], [6.355, 5.103, 12.738], [6.238, 2.633, 13.027], [8.486, 7.194, 13.412], [7.882, 5.614, 7.237], [3.874, 9.891, 6.262], [2.011, 6.292, 8.726], [0.333, 7.501, 12.262], [6.391, 6.299, 9.885], [5.508, 2.968, 6.094], [2.434, 5.996, 11.838], [10.183, 0.298, 5.627], [0.75, 9.684, 6.19], [4.953, 0.424, 5.559], [7.678, 7.335, 9.506], [9.308, 1.839, 7.575], [2.326, 4.328, 11.271], [10.044, 10.437, 9.937], [6.34, 3.677, 10.527], [0.666, 5.363, 5.118], [6.073, 1.426, 6.241], [3.725, 6.947, 6.424], [9.153, 5.271, 6.392], [5.13, 4.514, 8.232], [2.2, 4.892, 9.613], [9.967, 3.218, 11.382], [10.303, 4.247, 5.934], [4.221, 5.457, 5.966], [9.915, 3.224, 9.756], [0.95, 0.105, 9.149], [7.645, 0.534, 11.024], [6.32, 4.712, 9.322], [3.804, 10.355, 7.826], [9.974, 1.618, 11.951], [2.442, 7.147, 5.488], [4.506, 8.368, 6.187], [0.769, 9.697, 7.824], [0.193, 8.203, 5.724], [6.69, 9.719, 10.726], [6.363, 8.765, 11.958], [7.91, 7.113, 7.888], [4.909, 0.551, 8.775], [2.839, 8.428, 11.895], [7.689, 4.542, 8.458], [4.165, 1.692, 9.663], [3.37, 6.848, 8.02], [3.6, 0.516, 12.218], [8.762, 7.104, 10.711], [9.243, 0.281, 11.291], [0.922, 6.65, 23.443], [0.914, 2.648, 21.875], [0.922, 5.173, 22.059], [4.42, 1.396, 23.456], [1.281, 1.074, 18.651], [1.052, 7.884, 19.71], [2.672, 5.499, 23.875], [0.695, 2.63, 19.69], [1.225, 0.138, 16.19], [4.281, 3.823, 18.25], [6.17, 4.059, 22.349], [6.172, 0.248, 23.882], [0.919, 1.393, 23.455], [7.918, 10.426, 22.061], [8.197, 3.518, 17.822], [1.118, 8.824, 17.866], [9.728, 8.66, 20.178], [2.939, 6.51, 19.831], [2.595, 5.035, 18.512], [2.663, 10.371, 17.824], [7.921, 6.649, 23.446], [4.417, 7.897, 21.868], [0.92, 10.428, 22.054], [9.771, 5.279, 17.624], [2.669, 2.69, 23.83], [7.916, 2.649, 21.87], [7.17, 1.174, 16.199], [7.918, 3.023, 15.869], [6.173, 7.939, 23.823], [7.92, 1.398, 23.454], [4.421, 10.424, 22.066], [2.67, 4.057, 22.354], [9.666, 3.965, 20.223], [9.407, 1.486, 19.468], [6.1, 9.147, 20.211], [0.764, 6.205, 18.685], [6.17, 9.311, 22.351], [9.67, 9.314, 22.34], [4.613, 2.584, 19.744], [4.218, 7.456, 15.807], [7.977, 9.235, 18.167], [4.421, 6.644, 23.45], [2.664, 7.942, 23.82], [9.663, 2.693, 23.832], [7.916, 7.899, 21.861], [4.754, 4.093, 13.888], [3.952, 0.868, 19.034], [9.672, 5.504, 23.873], [4.42, 5.173, 22.06], [8.423, 6.301, 18.606], [9.671, 7.944, 23.81], [4.4, 7.908, 19.738], [4.417, 2.645, 21.87], [2.669, 9.31, 22.346], [8.335, 5.17, 15.965], [6.212, 3.948, 20.235], [4.46, 6.064, 14.35], [6.357, 7.401, 16.046], [7.805, 7.946, 19.641], [9.672, 0.249, 23.871], [6.171, 5.498, 23.874], [5.986, 6.793, 19.297], [4.048, 0.356, 16.375], [7.948, 2.831, 19.775], [2.666, 0.247, 23.874], [3.812, 4.206, 12.073], [7.92, 5.176, 22.058], [0.923, 7.898, 21.857], [6.167, 2.69, 23.824], [9.669, 4.061, 22.354], [2.577, 3.628, 20.153], [4.27, 9.126, 13.951], [9.607, 0.358, 17.423], [9.286, 9.03, 15.535], [1.643, 10.015, 13.7], [6.008, 3.677, 15.514], [6.416, 1.62, 19.301], [8.316, 7.233, 15.387], [10.23, 6.758, 16.271], [1.263, 1.688, 14.408], [5.196, 0.92, 14.533], [6.143, 5.25, 17.623], [2.638, 9.127, 20.156], [3.777, 6.043, 17.127], [9.734, 2.249, 15.49], [4.104, 8.679, 17.844], [4.97, 6.95, 12.207], [0.883, 3.839, 17.997], [0.69, 4.14, 11.93], [0.769, 8.58, 15.807], [3.505, 2.589, 14.436], [5.973, 10.395, 17.896], [2.361, 7.683, 15.237]]}, "structure_after_r2SCAN": {"cell_angstrom": [10.5, 10.5, 29.0], "elements": "O Si O O O Si Si Si Si O O Si O O Si O O Si O O O Si O O O O O Si Si Si O O O O O Si O Si O Si O O O Si Si O O O Si Si O O Si O Si O O O O O O Si O O Si O O O O O O Si Hf O O Hf O Hf O Hf O O Hf O Hf O O O O O Hf Hf Hf O O Hf O O O Hf O Hf O Hf O O O O Hf Hf Hf Hf O Hf O O O Hf O O O O O Hf O Hf O O O O Hf O O O O Hf O O O O O Hf O O La O O O O Zr O La La La O O O O La O O Zr O La O", "tags": "000101101000011110101101111000110100010111000001100111101000011001010111222211211122221111112221221122221111221112222112212122111112211121222211111111111111111111111", "positions_angstrom": [[9.705, 2.914, 5.2], [5.353, 4.503, 6.611], [2.316, 9.972, 5.725], [8.604, 3.952, 11.931], [0.91, 6.389, 7.541], [9.215, 7.89, 12.056], [3.047, 1.278, 10.741], [0.956, 6.766, 5.942], [1.639, 7.36, 11.423], [6.154, 0.969, 7.806], [7.594, 1.298, 5.638], [10.492, 2.656, 8.35], [0.578, 3.699, 7.255], [7.39, 8.935, 9.485], [6.988, 3.899, 12.034], [1.498, 7.418, 9.811], [2.148, 10.489, 10.204], [9.18, 1.547, 5.977], [5.275, 10.065, 9.976], [6.654, 5.392, 6.232], [2.28, 2.619, 11.112], [2.948, 9.679, 12.908], [1.204, 1.643, 8.728], [9.196, 9.525, 12.114], [6.35, 5.247, 12.648], [6.466, 2.806, 13.118], [8.38, 7.296, 13.273], [7.882, 5.614, 7.237], [3.874, 9.891, 6.262], [2.011, 6.292, 8.726], [0.293, 7.588, 12.243], [6.389, 6.318, 9.854], [5.508, 2.968, 6.094], [2.335, 6.002, 11.838], [10.183, 0.298, 5.627], [0.75, 9.684, 6.19], [4.953, 0.424, 5.559], [7.666, 7.369, 9.477], [9.308, 1.839, 7.575], [2.359, 4.373, 11.221], [10.005, 10.497, 9.881], [6.383, 3.686, 10.529], [0.666, 5.363, 5.118], [6.073, 1.426, 6.241], [3.725, 6.947, 6.424], [9.153, 5.271, 6.392], [5.13, 4.514, 8.232], [2.196, 4.894, 9.575], [9.962, 3.306, 11.337], [10.303, 4.247, 5.934], [4.221, 5.457, 5.966], [9.923, 3.295, 9.717], [0.933, 0.11, 9.139], [7.605, 0.607, 10.93], [6.323, 4.718, 9.32], [3.804, 10.355, 7.826], [9.91, 1.705, 11.878], [2.442, 7.147, 5.488], [4.506, 8.368, 6.187], [0.769, 9.697, 7.824], [0.193, 8.203, 5.724], [6.681, 9.762, 10.692], [6.375, 8.844, 11.943], [7.91, 7.113, 7.888], [4.909, 0.551, 8.775], [2.797, 8.453, 11.839], [7.689, 4.542, 8.458], [4.158, 1.712, 9.623], [3.37, 6.848, 8.02], [3.583, 0.55, 12.154], [8.792, 7.167, 10.63], [9.197, 0.361, 11.222], [0.762, 7.003, 23.031], [0.754, 3.001, 21.463], [0.762, 5.526, 21.647], [4.26, 1.749, 23.043], [1.116, 1.354, 18.325], [0.887, 8.183, 19.31], [2.512, 5.853, 23.463], [0.539, 2.935, 19.306], [1.095, 0.426, 15.879], [4.079, 4.068, 17.86], [6.01, 4.412, 21.937], [6.012, 0.601, 23.469], [0.759, 1.746, 23.042], [7.758, 10.78, 21.648], [8.098, 3.757, 17.422], [0.964, 9.099, 17.483], [9.564, 8.984, 19.766], [2.745, 6.819, 19.51], [2.429, 5.332, 18.175], [2.501, 10.648, 17.531], [7.761, 7.002, 23.033], [4.257, 8.25, 21.455], [0.76, 10.781, 21.641], [9.632, 5.522, 17.274], [2.509, 3.043, 23.417], [7.756, 3.002, 21.457], [7.077, 1.444, 15.869], [7.802, 3.29, 15.434], [6.013, 8.292, 23.411], [7.76, 1.751, 23.041], [4.261, 10.777, 21.654], [2.51, 4.411, 21.941], [9.51, 4.306, 19.798], [9.256, 1.787, 19.135], [5.945, 9.467, 19.797], [0.594, 6.473, 18.352], [6.01, 9.664, 21.939], [9.509, 9.667, 21.927], [4.455, 2.886, 19.36], [4.092, 7.746, 15.575], [7.811, 9.46, 17.724], [4.261, 6.997, 23.038], [2.504, 8.295, 23.408], [9.503, 3.047, 23.419], [7.756, 8.252, 21.448], [4.702, 4.313, 13.79], [3.796, 1.164, 18.706], [9.511, 5.857, 23.461], [4.26, 5.526, 21.648], [8.258, 6.601, 18.181], [9.511, 8.298, 23.398], [4.242, 8.16, 19.354], [4.257, 2.998, 21.458], [2.509, 9.663, 21.933], [8.22, 5.412, 15.61], [6.064, 4.285, 19.806], [4.333, 6.241, 14.149], [6.197, 7.65, 15.788], [7.65, 8.234, 19.245], [9.512, 0.603, 23.459], [6.011, 5.851, 23.461], [5.848, 7.082, 19.007], [3.899, 0.638, 16.071], [7.807, 3.135, 19.369], [2.506, 0.6, 23.462], [3.92, 4.351, 11.836], [7.76, 5.53, 21.646], [0.763, 8.252, 21.444], [6.007, 3.043, 23.412], [9.508, 4.414, 21.942], [2.415, 3.954, 19.785], [4.194, 9.235, 13.87], [9.455, 0.622, 17.063], [9.174, 9.328, 15.196], [1.532, 10.099, 13.522], [5.836, 3.964, 15.411], [6.26, 1.938, 18.949], [8.185, 7.524, 15.226], [10.105, 7.041, 15.956], [1.189, 1.96, 14.135], [5.131, 1.077, 14.297], [6.01, 5.474, 17.345], [2.48, 9.452, 19.721], [3.674, 6.355, 16.92], [9.642, 2.536, 15.132], [3.97, 8.964, 17.471], [4.928, 7.042, 12.044], [0.757, 4.114, 17.604], [0.722, 4.133, 11.919], [0.66, 8.86, 15.401], [3.432, 2.808, 14.156], [5.822, 10.691, 17.601], [2.222, 7.826, 14.986]]}, "run_times": ["melt and quench of 2 cells with the learned potential PET-MAD, 64 runs (165 atoms): 2,070 to 5,464 s each on 4 vCPUs (AMD EPYC, Intel Xeon).", "r²SCAN relaxation, 128 runs (165 atoms): 116 to 907 s each on 16 vCPUs (AMD EPYC, Intel Xeon).", "HSE06 single point, 4 runs (165 atoms): 551 to 879 s each on 16 vCPUs (AMD EPYC, Intel Xeon)."]}